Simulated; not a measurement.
{"formula": "LiSiBO4", "space_group": "I-4", "property": "refractive index and optical absorption", "method": {"name": "r²SCAN by independent particles, moved to HSE06's gap, without excitons, local fields, phonons or spin–orbit coupling", "program": "dft", "known_error": "In our tests on 54 crystals with direct gaps over 1.2 eV, it missed the refractive index measured below the gap by 3% on average, while Abbe numbers were about a quarter too high, and absorption near the edge was often only half the measured."}, "notes": ["The onsets share the error of HSE06's gap. In our tests on 19 crystals other than halides to which it gave over 6 eV, HSE06 missed the measured gap, mostly an edge of absorption, by 0.65 eV on average, and was usually too narrow.", "The remaining notes are on the crystal's structure and ground state.", "The gap in r²SCAN is typically 20 to 30% too narrow, by our tests."], "values": {"refractive_index_at_long_wavelengths": 1.59, "electronic_permittivity": 2.53, "refractive_index_at_589_nm": 1.6, "birefringence_at_long_wavelengths": 0.002, "birefringence_at_589_nm": 0.002, "abbe_number": 96, "onset_of_direct_absorption_at_1_per_μm_eV": 9.12, "onset_above_band_gap_eV": 0.53, "onset_of_direct_absorption_at_10_per_μm_eV": 9.78, "direct_absorption_at_589_nm_per_μm": 0, "efficiency_of_an_ideal_solar_cell_0.5_μm_thick_by_direct_absorption_percent": 0.0}, "structure": {"cell": {"a": 4.391, "c": 6.829}, "sites": [["Li", "2a", 0, 0, 0], ["Si", "2b", 0, 0, 0.5], ["B", "2c", 0, 0.5, 0.25], ["O", "8g", 0.1552, 0.2719, 0.3719]], "relaxed_in": "r²SCAN", "starting_structure": "a calculated one from the Materials Project"}, "ground_state": {"method": "r²SCAN", "program": "dft", "energy_above_hull_meV_per_atom": 0, "magnetic_order": "none"}, "notes_on_the_results": {"notes": ["Every transition is moved up by 1.21 eV, which makes the least direct gap 9.09 eV, as in HSE06. The band gap in HSE06 is 8.59 eV, and without phonons nothing is absorbed between the two.", "The transition across r²SCAN's least direct gap, at Γ, is allowed: its Kane energy 2|p|²/m is 2.31 eV, as a mean over polarisations (3.5 across c and 0.00 along c). That is summed over the 2 transitions within about 0.03 eV of the lowest.", "Some polarisation reaches 1 per μm at 9.10 eV, and at 9.29 eV all of them do, a spread of 0.19 eV. By axis, it is first reached at 9.10 eV across c and 9.29 eV along c.", "Up to 16 eV, the mean ε₂, smoothed, has a peak of 3.8 at 12.8 eV."]}, "run_times": {"this_property": ["HSE06 single point with band energies (7 atoms, 75 k-points, bands at 5 k-points): 6 s on 16 vCPUs (AMD EPYC).", "r²SCAN single point with independent-particle optics, 2 runs (7 atoms, 245 k-points): 5 s (1 k-point for the optics, 15 empty bands) and 20 s (21 empty bands) on 4 vCPUs (AMD EPYC).", "Together these used 3.3 vCPU-minutes."]}}